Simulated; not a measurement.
{"step": "Ni(CH2CHCH2)(Cp)* → Ni(CH2CHCH2)* + (Cp)*", "covered_by": "Al*, 12 in the cell, or 12.8 a nm²", "abbreviations": {"Cp": "cyclopentadienyl, C5H5"}, "face": "NiAl(110)", "about": "Part of a network of reactions for the thermal atomic layer deposition of NiAl on itself. The slab was cut from the crystal at rev-vdW-DF2's lattice (a = 2.881 Å), and is 6.2 Å thick, with its lowest 50% of atoms held and Al and Ni outermost. In rev-vdW-DF2 it had the lowest surface energy of 8 endings of 5 low-index faces that aren't polar, each in its smallest cell, at chemical potentials midway between those of the film's equilibria with its two neighbouring solids. In rev-vdW-DF2's tests of this slab with Cl, CO and an adatom, a finer k-mesh than the energies' moved an energy of adsorption by up to 0.02 eV (1.2%), a wider cell (where the site was the same) by 0.01 eV (1.1%), and more held layers by 0.04 eV (2.9%), where the percentages are of those energies' mean size.", "method": "Plane-wave PAW DFT in our DFT code. rev-vdW-DF2 made the structures and vibrations, from starts that learned potentials proposed, and r²SCAN+rVV10, optB88-vdW and RPBE are single points on those structures. optB88-vdW is close kin to rev-vdW-DF2, so their agreement shows little. RPBE has no dispersion, so it binds large fragments too weakly, to the slab and to each other. A star marks what is adsorbed. Energies are electronic, with no zero-point energy unless they say so. PET-MAD ran with D3 dispersion. The slab is Al32Ni32, with its lowest 32 atoms held, in a cell of 0.94 nm² by 27.5 Å, with a dipole correction. Its k-mesh is 2×2 shifted for structures and 3×3 for energies, which are extrapolated from a Gaussian smearing of 0.2 eV. Each energy had a search for lower electronic states. rev-vdW-DF2's also tested for a magnet, and the other methods have spin only where it found one. In a bond or a structure the slab's atoms are marked (s) and the layer's (l), and z is from the slab's highest atom under the layer alone. Atoms count as bonded within 1.22 times the sum of their covalent radii plus 0.1 Å, and hollows of different stacking aren't told apart. Wavenumbers are with the slab held still, so by the reduced mass the stretch of a bond to one of its atoms is too low, by up to about half where that atom is much the lighter. The layer is held still too, so the stretch of a heavy atom's bond to one of its light atoms can be several times too low. The layer serves as the surface. Its atoms stay near their places in the lowest arrangement found in which all touch the slab, and none of the slab's moves by over about 1.8 Å. Each energy is taken against that layer alone. Whatever the equation names is added to the whole layer. Whether such a layer would form, or last at a process's temperature, isn't tested here. Each reactant and product is at its lowest found, in a cell of its own with the whole layer.", "the_layer_alone_in_rev-vdW-DF2": {"copies_by_their_bonds": {"Al to 2 Al and 2 Ni": 8, "Al to 2 Al": 4}, "contacts_of_bonding_length_between_copies": {"Al–Al": 24}}, "search": "The learned potential PET-MAD began 32 scans, and refined the lowest. Another search began from a low pose of Ni(CH2CHCH2)(Cp)* that DFT had relaxed. DFT tried only the lowest few paths, and a lower one may exist. Moves between sites are taken to be faster than the step.", "known_errors": ["Against 15 barriers of small molecules on Ru, Rh, Ir and NiAl, derived from measurements (three are those of functionals that match molecular beams, one of them RPBE), the mean absolute error was 0.41 eV (46% of the mean size) in rev-vdW-DF2, 0.50 (55%) in r²SCAN+rVV10, 0.35 (39%) in optB88-vdW and 0.16 (18%) in RPBE. On average rev-vdW-DF2 put the 7 from the gas 0.56 eV (77%) too low, the 5 splittings on the surface 0.29 eV (31%) too low and the 3 recombinations 0.28 eV (22%) too high. In rev-vdW-DF2, 29 differences between them of over 0.2 eV (0.87 on average) were 58% off, and 86% had the right sign. So rev-vdW-DF2 missed our pass mark (0.2 eV and 25%, with differences under 50% off and 85% right in sign). RPBE met it. Trends between faces are barely tested. No measured case had a halogen, a precursor or a large ligand, or was on Mo or a silicide.", "In all 26 whole reactions that were checked against tabulated enthalpies (of metal halides, carbonyls and RuO₄), all four methods put the way from the gaseous precursor to the film too far uphill, by a mean 1.6 to 1.9 eV a molecule (47% to 57% of the mean size). Their spread doesn't show this error, and how it's shared among the steps is unknown.", "That check is of clean faces. Among spectators only two values were checked, water's binding among O on Ru and CO's barrier to burning among O on Rh (with 0.44 of a layer, against the measured 0.5), and the mean absolute error was 0.18 eV (20% of the mean size) in rev-vdW-DF2, 0.33 (37%) in r²SCAN+rVV10, 0.18 (21%) in optB88-vdW and 0.27 (30%) in RPBE. These are too few for a pass.", "A lower arrangement may exist. A fragment that is no step's reactant has seldom had such a start.", "Of 161 random states and tops on covered faces, a search twice as long from another seed found one lower by over 0.1 eV for 29 (18%), by 1.12 eV at most, and only a higher one for 25. It found one for 1 of the 2 that had none.", "In 14 random cases with no spin in the narrower cells, VASP's r²SCAN+rVV10 gave the saddles' heights over their two ends within 0.008 eV of this program's on average (1.0% of their mean size), and 0.04 eV at worst."], "outcome": "On the lowest proposed path DFT couldn't converge this step's saddle, so the barrier is only an estimate, which may be too high or too low. The top is no stationary point: DFT relaxed it with its reacting coordinates held where PET-MAD's path was highest, and with springs on any other bond within the adsorbate that was about to part. ", "top_above_the_reactants_eV": {"clean": {"rev-vdW-DF2": 1.27, "r²SCAN+rVV10": 1.32, "optB88-vdW": 1.29, "RPBE": 1.77}}, "top_above_the_free_molecule_eV": {"clean": {"rev-vdW-DF2": 0.66, "r²SCAN+rVV10": 0.66, "optB88-vdW": 0.6, "RPBE": 1.95}}, "top_above_the_products_eV": {"clean": {"rev-vdW-DF2": 2.09, "r²SCAN+rVV10": 2.31, "optB88-vdW": 1.99, "RPBE": 1.77}}, "reaction_energy_eV": {"covered": {"rev-vdW-DF2": -1.07, "r²SCAN+rVV10": -1.11, "optB88-vdW": -1.01, "RPBE": -1.66, "range": "0.65 eV, 54% of their mean size (0.10 eV without RPBE)", "signs": "agree"}, "clean": {"rev-vdW-DF2": -0.82, "r²SCAN+rVV10": -0.98, "optB88-vdW": -0.7, "RPBE": 0.0}}, "in_rev-vdW-DF2": {"apart": {"Ni(CH2CHCH2)(Cp)*": "Ni to 4 Al; C to 1 Al (×3)", "Ni(CH2CHCH2)*": "Ni to 7 Al; C to 1 Al", "(Cp)*": "C to 1 Al (×5)"}, "at_the_top": {"bonds_to_the_slab_Å": {"Ni1–Al(l)": [2.29, 2.37, 2.53], "C7–Al(l)": [2.06], "C10–Al(l)": [2.37], "C12–Al(l)": [2.4], "C14–Al(l)": [2.32], "C16–Al(l)": [2.24], "C18–Al(l)": [2.28]}, "own_bonds_Å": {"Ni1–C2": 2.08, "Ni1–C5": 2.1, "C2–C5": 1.39, "C5–C7": 1.5, "C10–C12": 1.42, "C12–C14": 1.42, "C14–C16": 1.43, "C10–C18": 1.43, "C16–C18": 1.43}, "bader_charge_e": -2.51, "bader_charges_e": {"Ni1": -0.92, "C2": -0.17, "C5": -0.09, "C7": -0.6, "C10": -0.19, "C12": -0.15, "C14": -0.2, "C16": -0.26, "C18": -0.22}, "work_function_eV": {"the_layer_alone": 4.4, "with_it": 3.94}, "wavenumbers_cm-1": "29 49 56 74 100 115 137 156 164 177 203 224 314 340 368 471 578 586 595 657 760 770 800 832 836 846 855 868 878 893 997 1004 1011 1049 1054 1069 1114 1152 1236 1247 1334 1338 1360 1376 1412 1417 1496 2861 2932 2987 3019 3073 3123 3127 3138 3143 3151"}}, "notes": ["Ni(CH2CHCH2)(Cp)* is bound differently on the clean face (no bond to the slab), so the two faces' values are of unlike states.", "Ni(CH2CHCH2)* is bound differently on the clean face (Ni to 2 Al and 2 Ni), so the two faces' values are of unlike states.", "On the clean face, the saddle's mode hardly changes the reacting Ni–C distance, so it's mainly another motion, such as a turn, a slide or an approach to the slab.", "The two faces' tops are bound in unlike ways, so their difference includes a change of path."], "notes_on_the_results": {"doubts": ["Ni(CH2CHCH2)(Cp)* moves an atom of the slab or the layer by 0.85 Å, so it doesn't simply lie on the face as that was cut.", "(Cp)* moves an atom of the slab or the layer by 1.09 Å, so it doesn't simply lie on the face as that was cut.", "The top moves an atom of the slab or the layer by 1.5 Å, so it doesn't simply lie on the face as that was cut."]}, "run_times": ["a search for a fragment's layers with the learned potential PET-MAD (84 atoms): 852 s on 16 vCPUs (AMD EPYC).", "anneals by molecular dynamics, and relaxations with a learned potential, and not DFT (76 atoms): 113 s on one shared H100.", "relaxations with a learned potential, and not DFT (76 atoms): 1 s on one shared H100.", "rev-vdW-DF2 relaxation of a slab in our DFT code, 5 runs (76 atoms): 21 to 123 s each on 16 vCPUs (AMD EPYC, AMD EPYC 9755).", "rev-vdW-DF2 single point on a slab in our DFT code, with a search for lower electronic states, 4 runs (76 to 95 atoms): 25 to 753 s each on 16 vCPUs (AMD EPYC, AMD EPYC 9755, Intel Xeon).", "a search for a fragment's poses with the learned potential PET-MAD (95 atoms): 1,262 s on 16 vCPUs (AMD EPYC).", "a search for a step's saddles with the learned potential PET-MAD, 2 runs (95 atoms): 2,956 to 3,419 s each on 16 vCPUs (AMD EPYC, Intel Xeon).", "rev-vdW-DF2 search for a saddle and its ends in our DFT code, with the learned potential PET-MAD choosing the steps, 2 runs (95 atoms): 5,675 to 7,404 s each on 16 vCPUs (AMD EPYC, AMD EPYC 9755).", "r²SCAN+rVV10 single point on a slab in our DFT code, with a search for lower electronic states, 2 runs (76 to 95 atoms): 127 to 225 s each on 16 vCPUs (AMD EPYC 9755, Intel Xeon).", "optB88-vdW single point on a slab in our DFT code, with a search for lower electronic states, 2 runs (76 to 95 atoms): 31 to 79 s each on 16 vCPUs (AMD EPYC, AMD EPYC 9755).", "RPBE single point on a slab in our DFT code, with a search for lower electronic states, 2 runs (76 to 95 atoms): 27 to 63 s each on 16 vCPUs (AMD EPYC, AMD EPYC 9755).", "rev-vdW-DF2 force constants of an adsorbate by finite differences in our DFT code, 4 runs (95 atoms): 685 to 772 s each on 16 vCPUs (AMD EPYC 9755)."]}